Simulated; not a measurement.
{"formula": "BaFeO3", "space_group": "Cmcm", "property": "magnetic ordering temperature, exchange couplings and magnons", "method": {"name": "r²SCAN+U (U = 2.5 eV on Fe) fit to collinear orders' energies, with a classical Monte Carlo", "program": "The DFT code and UppASD 6.0.2", "known_error": "On oxides and fluorides with a U it was mostly too low, and came within a quarter of the measured ordering temperature for 7 of 9 in our first test but only 1 of 11 in a second, where it gave 0.1 to 2 times the measured one, and it was far too high for a ferromagnetic iodide."}, "notes": ["These values belong to the calculated collinear order, which may well not be the real one, and another order would have others.", "The couplings are from the energies of collinear orders, with the relaxed crystal held. 16 runs were made, in cells of up to 40 atoms. The k-meshes have 16 to 36 points.", "The model leaves out anisotropy, which can hold a collinear order against a small gain.", "The Curie–Weiss temperature is much rougher than an ordering temperature, and can have the wrong sign where couplings compete.", "A coupling's neighbours are the number of such pairs that an atom of its first site has, on average.", "With the same couplings, quantum spins S would have mean-field and Curie–Weiss temperatures (S + 1)/S times as large as these classical ones.", "With a U the couplings and magnons may still be too strong. Classical spins order too low, which can hide that in the temperature.", "The remaining notes are on the crystal's structure and ground state.", "In our tests on oxides, the gap in r²SCAN with a U missed measured ones by 0.5 eV on average, and was about as often too wide as too narrow.", "r²SCAN+U can choose the wrong magnetic order, or give one to a crystal that really has none.", "With a U, an order of the d orbitals can distort a crystal far more than it really does."], "caution": "Some of these results are doubtful; see the notes after them.", "structure": {"cell": {"a": 5.633, "b": 9.917, "c": 4.827}, "sites": [["Ba", "4c", 0, 0.3321, 0.25], ["Fe", "4a", 0, 0, 0], ["O", "4c", 0, 0.8502, 0.25], ["O", "8g", 0.2197, 0.0736, 0.25]], "relaxed_in": "r²SCAN+U (U = 2.5 eV on Fe)", "starting_structure": "a guess, made by putting other elements into another crystal's structure, and relaxing or resizing it with learned potentials"}, "values": {"neel_temperature_K": 31, "mean_field_temperature_K": 421, "curie_weiss_temperature_K": -446, "model_keeps_the_order": false, "magnon_bandwidth_meV": null, "mean_spins_with_what_they_induce_μB": {"Fe": 2.0}, "chief_couplings": [{"pair": "Fe–Fe", "distance_Å": 2.41, "neighbours": 2, "spins": "opposed", "J_meV": -55.6}, {"pair": "Fe–Fe", "distance_Å": 4.83, "neighbours": 2, "spins": "parallel", "J_meV": -1.5}, {"pair": "Fe–Fe", "distance_Å": 5.63, "neighbours": 2, "spins": "parallel", "J_meV": -0.34}, {"pair": "Fe–Fe", "distance_Å": 5.7, "neighbours": 4, "spins": "opposed", "J_meV": -0.09}, {"pair": "Fe–Fe", "distance_Å": 6.13, "neighbours": 4, "spins": "opposed", "J_meV": -0.01}, {"pair": "Fe–Fe", "distance_Å": 6.19, "neighbours": 8, "spins": "parallel", "J_meV": 0.02}, {"pair": "Fe–Fe", "distance_Å": 7.42, "neighbours": 4, "spins": "parallel", "J_meV": 0.01}]}, "measured": ["Measured on BaFeO3 (cubic perovskite, Pm-3m): Néel temperature 111 K (spin-spiral antiferromagnetic order)."], "ground_state": {"method": "r²SCAN+U", "program": "dft", "energy_above_hull_meV_per_atom": 88, "magnetic_order": "antiferromagnetic"}, "notes_on_the_results": {"notes": ["Those differ slightly, which adds to the error of any difference between the runs, and can by itself fail a check.", "They are fitted to E = −Σ J e·e over pairs of unit vectors, so a positive J favours parallel spins. There are 7 couplings, out to 7.4 Å, which take in those of longer bonds. The fit has no separate term for one bond within that reach, at 7.24 Å, so its coupling is either missing or taken in by others. The fit misses the energies by 0.02 meV per spin, where those energies span 110 meV per spin.", "All of one atom's couplings add up to: Fe +108 meV. In such a sum each counts as positive where it favours this order. In the model, parallel spins lie 112 meV per spin above this order, with the structure held.", "Cooled in UppASD, the model ends in a spiral or canted state, 0.35 meV per spin below this order. That gain is 0.6% of the cooled state's energy. In that state the Fe–Fe pairs at 5.63 Å that are parallel in this order have a mean cosine of −0.90, and the Fe–Fe pairs at 5.70 Å that are opposed in this order have a mean cosine of −0.22.", "In a classical Monte Carlo (UppASD) the cooled state orders at 31 K, against 421 K in mean field. That state isn't the collinear order that was calculated, but is nearly level with it and has no net moment either, so its temperatures are taken for the crystal's. In one direction its order has next to no stiffness, since its layers or chains are hardly coupled or since couplings cancel, and a lone layer or chain of such spins never quite orders. So the Monte Carlo's figure is only an estimate: the temperature at which the order spreads across the finite sample that was simulated, or across one of its layers. Whether and where the real crystal orders would depend on its anisotropy and on quantum fluctuations, which are left out.", "Once relaxed, the crystal with parallel spins lies only 8.1 meV per spin above this order, which is far less than in the model. So that state has another structure or other moments, which the model leaves out.", "The remaining notes are on the crystal's structure and ground state.", "The crystal's relaxation began in space group P6_3/mmc with 10 atoms in the primitive cell, and didn't keep that symmetry.", "The crystal lies 88 meV per atom above another structure of this formula, in space group R3m.", "Against the structure on which the magnetic orders were first compared, the lowest one's relaxation shifts atoms by up to 0.04 Å."]}, "run_times": {"this_property": ["r²SCAN+U single point (20 atoms, 36 k-points, spin-polarised): 18 s on 4 vCPUs (AMD EPYC).", "r²SCAN+U single point, 7 runs (spin-polarised): from 10 s (20 atoms, 36 k-points) to 36 s (40 atoms, 18 k-points) on 16 vCPUs (AMD EPYC), summing to 2.5 min.", "r²SCAN+U single point, 2 runs (20 atoms, 36 k-points, spin-polarised): 50 to 55 s each on 4 vCPUs (AMD EPYC).", "r²SCAN+U single point, 6 runs (40 atoms, spin-polarised): from 32 s to 59 s (both of those: 16 k-points) on 16 vCPUs (AMD EPYC), summing to 4.8 min.", "UppASD, classical Heisenberg Monte Carlo temperature scan with the model's ground state (4 spins and 52 couplings per cell, supercells of some thousands of spins): 51 s on 16 vCPUs (AMD EPYC).", "Together these used 2.3 vCPU-hours."]}}